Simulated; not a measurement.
{"formula": "Ca2AgScSe4", "space_group": "P2/m", "property": "elastic stiffness", "method": {"name": "r²SCAN, from the stresses under strains of about 1% with the atoms relaxed, at 0 K", "program": "dft", "known_error": "In our tests of r²SCAN on semiconductors and insulators without moments, the bulk modulus was typically 6% from the measured one (167 crystals), and the shear modulus 4%, mostly too high (57)."}, "notes": ["The constants are the independent ones, in Voigt's notation, with x along a and y in the plane of a and b.", "The first three moduli are a polycrystal's, as Hill's means of Reuss's and Voigt's bounds, and they give the sound speeds and the Debye temperature. The hydrostatic bulk modulus is a single crystal's, in the limit of zero pressure. The minimum conductivity is Cahill's estimate of what vibrations alone would carry in the same solid fully disordered, at high temperature, and isn't the crystal's.", "An elastically stable crystal can still have unstable vibrations.", "The remaining notes are on the crystal's structure and ground state.", "r²SCAN puts Cu's and Ag's filled d levels too high, so such a compound's gap is typically 0.6 to 1.1 eV too narrow, and can close."], "values": {"bulk_modulus_GPa": 60.9, "shear_modulus_GPa": 30.6, "young_modulus_GPa": 78.7, "poisson_ratio": 0.28, "elastically_stable": true, "elastic_constants_GPa": {"C11": 106, "C12": 35.3, "C13": 42.1, "C22": 107, "C23": 41.4, "C33": 97.1, "C44": 28.3, "C55": 29.3, "C66": 35.1, "C15": -7.0, "C25": 4.3, "C35": 0.7, "C46": 7.0}, "density_g_per_cm3": 4.77, "hydrostatic_bulk_modulus_GPa": 60.9, "bulk_modulus_bounds_GPa": [60.9, 60.9], "shear_modulus_bounds_GPa": [30.0, 31.3], "universal_anisotropy_index": 0.23, "bulk_over_shear_modulus": 1.99, "young_moduli_along_x_y_z_GPa": [82.3, 85.4, 72.5], "linear_compressibilities_along_x_y_z_per_TPa": [5.43, 5.32, 5.67], "longitudinal_sound_speed_km_per_s": 4.62, "transverse_sound_speed_km_per_s": 2.53, "mean_sound_speed_km_per_s": 2.82, "debye_temperature_K": 292, "minimum_lattice_thermal_conductivity_W_per_m_K": 0.65}, "structure": {"cell": {"a": 6.965, "b": 4.08, "c": 7.133, "beta": 109.6}, "sites": [["Ag", "1a", 0, 0, 0], ["Ca", "1e", 0.5, 0.5, 0], ["Ca", "1g", 0.5, 0, 0.5], ["Sc", "1f", 0, 0.5, 0.5], ["Se", "2m", 0.2345, 0, 0.7326], ["Se", "2n", 0.2332, 0.5, 0.2587]], "relaxed_in": "r²SCAN", "starting_structure": "a calculated one from the Alexandria database"}, "ground_state": {"method": "r²SCAN", "program": "dft", "energy_above_hull_meV_per_atom": 75, "magnetic_order": "none"}, "run_times": {"this_property": ["r²SCAN relaxation in a fixed cell for the elastic constants, 9 runs (8 atoms, 250 k-points): from 8 s to 34 s (both of those: 3 steps) on 16 vCPUs, summing to 2.2 min."]}}